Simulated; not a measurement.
{"material": "GaN with Be on 4.17% of the cation sites and Si on 4.17% of the cation sites, stress-free", "series": ["GaN with 2 X on cation sites and 2 Si on cation sites, in a cell of 48 formula units, stress-free: the element X changes", "GaN with 2 Be on cation sites and 2 X on cation sites, in a cell of 48 formula units, stress-free: the element X changes", "GaN with n Be on cation sites and n Si on cation sites, in a cell of 48 formula units, stress-free: the number n changes"], "method": "Plane-wave PAW DFT in our DFT code, with static nuclei, in a neutral periodic cell of 48 formula units, Ga44Be2Si2N48. Structures were searched with the learned potential PET-MAD, which also proposed the steps, and relaxed on r²SCAN+rVV10's forces at the k-point (¼, ¼, ¼). Values in r²SCAN, PBEsol and LDA are each relaxed again in that functional, on its own lattice, and HSE06's are single points on the r²SCAN+rVV10 structures. Energies, gaps and charges are taken on four k-points that include Γ, after a search for lower electronic states, which also tries spin in the main method, and in the others if the gap is narrow. A gap is between the last filled and the first empty level there, a defect's included. The smooth cutoff is centred at 570 eV, or 510 eV in HSE06. The cell's size and c/a are free, and it keeps its hexagonal shape. The cations are in one fixed quasi-random arrangement. Coordinations are Hoppe's effective ones, with their weighted bond lengths. The dopants' and vacancies' sites aren't searched again in the reversed state, so it can differ in energy. Uniform reversal is a climbing elastic band on which the columns of atoms along c are held in step. The atoms are otherwise free. A barrier is its top over the starting state. That top wasn't tested for a second unstable direction, so a lower way may lie beside it. The polarisation is half the charge that a reversal moves along c, by Berry phases. Those phases, and the images' and the reversed state's energies, are at (¼, ¼, ¼). The steepest slope is the field along c at which the band's own path would run downhill throughout. Nothing is relaxed in a field, so it only estimates the intrinsic coercive field. Real films switch by nuclei and moving walls, at lower fields. The free path holds no atoms, and its barrier depends on the cell's size. It was searched with PET-MAD, on which its way between the saddles rests. The other methods have only the saddle that is highest in the main one.", "known_errors": ["The checks against measurements give mean differences, for r²SCAN+rVV10 unless another method is named. Our marks were set beforehand. A value's is in brackets, and changes between compositions or stresses have to be within 50% of their size, with 80% going the right way.", "The polarisation, against the remanent one of AlScN, AlBN, AlYN, AlGdN, GaScN and ZnMgO films: 7% off on 15 values (mark 10%); the changes are 37% off; 6 of 6 go the right way. This met our marks.", "The steepest slope of a uniform reversal's energy against its polarisation, in stress-free cells, against alloy films' coercive fields: 4.0 times as large on 9 values (mark 50%). This missed our marks. In clamped AlScN it's 6 times. Films switch by nuclei and moving walls.", "That slope's relative changes, against those of coercive fields: the changes are 39% off; 12 of 14 go the right way. This met our marks.", "Barriers have no measured values. Other dopants weren't checked, nor the effects of vacancies.", "VASP's r²SCAN+rVV10 differs by 1% on 6 barriers (of 228 meV per formula unit on average).", "In undoped crystals, on 24 barriers (of 409 meV per formula unit on average), the differences from the RPA are 3% for r²SCAN+rVV10, 4% for r²SCAN, 8% for PBEsol, 4% for LDA and 2% for HSE06.", "The free path is searched twice, the second time harder, and the lower sound one is kept. ", "Our DFT code warns that the Berry phases' mesh is coarse, but 2×2×4 k-points changed 7 polarisations by 0.2% at most.", "Another quasi-random arrangement of the dopants changed 12 uniform barriers by 4% on average, and 19 meV per formula unit at most."], "starting_state": {"r²SCAN+rVV10": {"a_A": 3.153, "c_A": 5.135, "c_over_a": 1.629, "mean_u": 0.3767, "least_and_most_buckling_of_a_column_A": [0.59, 0.71], "volume_per_cation_site_A3": 22.1, "by_element": {"Ga": {"coordination": 4.0, "bond_A": 1.94, "bader_charge_e": 1.67}, "Be": {"coordination": 3.9, "bond_A": 1.812, "bader_charge_e": 1.73}, "Si": {"coordination": 4.0, "bond_A": 1.775, "bader_charge_e": 3.14}, "N": {"coordination": 3.9, "bond_A": 1.923, "bader_charge_e": -1.73}}}, "gap_eV": {"r²SCAN+rVV10": 2.46, "HSE06": 3.36}}, "uniform_reversal": {"by the layered hexagonal structure": {"motion": "Each buckled layer flattens, and buckles the other way.", "barrier_meV_per_formula_unit": {"r²SCAN+rVV10": 484.6, "r²SCAN": 488.8, "PBEsol": 459.7, "LDA": 477.8, "HSE06": 483.3}, "polarisation_uC_per_cm2": {"r²SCAN+rVV10": 136.1, "r²SCAN": 135.4, "PBEsol": 135.7, "LDA": 138.5}, "steepest_slope_as_a_field_there_and_back_MV_per_cm": {"r²SCAN+rVV10": [38.8, 39.0], "r²SCAN": [38.1, 37.6], "PBEsol": [37.3, 37.5], "LDA": [39.3, 39.4]}, "reversed_state's_energy_meV_per_formula_unit": {"r²SCAN+rVV10": -1.3, "r²SCAN": -1.2, "PBEsol": -1.2, "LDA": -1.3}, "r²SCAN+rVV10": {"anions'_mean_travel_against_the_cations_A": 1.265, "effective_charge_of_an_anion_over_that_travel_e": -2.97, "images": {"charge_switched_uC_per_cm2": [0.0, 6.3, 16.8, 33.6, 59.0, 93.7, 135.3, 177.7, 213.5, 239.8, 256.1, 266.2, 272.2], "energy_meV_per_formula_unit": [0.0, 21.7, 78.1, 165.0, 292.6, 426.0, 485.3, 424.7, 288.4, 158.3, 73.6, 19.6, -1.3], "largest_force_left_eV_per_A": 0.06}}, "top": {"r²SCAN+rVV10": {"a_A": 3.268, "c_A": 4.716, "c_over_a": 1.443, "mean_u": 0.4996, "least_and_most_buckling_of_a_column_A": [0.0, 0.02], "volume_per_cation_site_A3": 21.8, "by_element": {"Ga": {"coordination": 3.5, "bond_A": 1.929, "bader_charge_e": 1.71}, "Be": {"coordination": 3.0, "bond_A": 1.729, "bader_charge_e": 1.74}, "Si": {"coordination": 3.5, "bond_A": 1.783, "bader_charge_e": 3.12}, "N": {"coordination": 3.4, "bond_A": 1.906, "bader_charge_e": -1.76}}}, "gap_eV": {"r²SCAN+rVV10": 1.99, "HSE06": 2.83}}}}, "lowest_free_path_found": {"search": "PET-MAD relaxed 10 paths, towards 1 reversed state. The one that was kept, by its r²SCAN+rVV10 top, began as the route by the layered hexagonal structure, taken by single columns. It has 22 high summits in PET-MAD, of which r²SCAN+rVV10 refined 1.", "barrier_meV_per_formula_unit": {"r²SCAN+rVV10": 117.8, "r²SCAN": 111.7, "PBEsol": 111.0, "LDA": 118.7, "HSE06": 108.2}, "r²SCAN+rVV10": {"barrier_eV_per_cell": 5.65, "barrier_over_the_lowest_uniform_one": 0.24, "columns_at_the_top": {"under a fifth of the way": 10, "on their way": 1, "over four fifths of the way": 13}}, "top": {"r²SCAN+rVV10": {"a_A": 3.165, "c_A": 5.222, "c_over_a": 1.65, "mean_u": 0.5166, "least_and_most_buckling_of_a_column_A": [-0.72, 0.73], "volume_per_cation_site_A3": 22.65, "by_element": {"Ga": {"coordination": 3.9, "bond_A": 1.937, "bader_charge_e": 1.67}, "Be": {"coordination": 3.8, "bond_A": 1.799, "bader_charge_e": 1.74}, "Si": {"coordination": 4.0, "bond_A": 1.771, "bader_charge_e": 3.15}, "N": {"coordination": 3.9, "bond_A": 1.919, "bader_charge_e": -1.74}}}, "gap_eV": {"r²SCAN+rVV10": 2.38, "HSE06": 3.26}}}, "changes": {"from": "GaN, stress-free", "the barrier to uniform reversal by the layered hexagonal structure, in meV per formula unit": {"r²SCAN+rVV10": -5.6, "r²SCAN": -6.6, "PBEsol": -8.4, "LDA": -9.2, "HSE06": -6.4, "methods_agree_on_the_sign": "yes"}, "the barrier on the lowest free path found, in meV per formula unit": {"r²SCAN+rVV10": -8.4, "r²SCAN": -8.3, "PBEsol": -7.5, "LDA": -7.9, "HSE06": -8.2, "methods_agree_on_the_sign": "yes"}, "the polarisation that reverses by the layered hexagonal structure, in μC/cm²": {"r²SCAN+rVV10": 1.9, "r²SCAN": 1.9, "PBEsol": 2.0, "LDA": 1.9, "methods_agree_on_the_sign": "yes"}}, "r²SCAN+rVV10_structure_at_the_top_by_the_layered_hexagonal_structure": {"cell_A": [[9.803, 0.0, 0.0], [0.0, 11.319, 0.0], [0.0, 0.0, 9.432]], "fractional_positions": {"Ga": "0.0008 0.9987 0.9699; 0.1682 0.2486 0.9677; 0.9990 0.1671 0.2228; 0.1677 0.4159 0.2190; 0.0056 0.9991 0.4687; 0.1730 0.2467 0.4706; 0.0002 0.1659 0.7158; 0.1720 0.4157 0.7181; 0.9995 0.5003 0.9672; 0.1662 0.7514 0.9685; 0.9989 0.6665 0.2225; 0.1705 0.9188 0.2269; 0.0036 0.5000 0.4707; 0.1715 0.7523 0.4692; 0.0014 0.6670 0.7159; 0.1718 0.9188 0.7111; 0.3339 0.0005 0.9690; 0.4986 0.2529 0.9641; 0.3361 0.1638 0.2262; 0.4991 0.4193 0.2218; 0.4946 0.2513 0.4747; 0.3377 0.1675 0.7133; 0.3358 0.4982 0.9611; 0.5019 0.7505 0.9651; 0.3350 0.6650 0.2179; 0.4983 0.9159 0.2261; 0.4964 0.7520 0.4725; 0.3351 0.6614 0.7192; 0.4969 0.9191 0.7122; 0.6652 0.0001 0.9687; 0.8327 0.2496 0.9679; 0.6646 0.1679 0.2223; 0.8302 0.4200 0.2210; 0.6599 0.0007 0.4699; 0.8328 0.2504 0.4707; 0.6622 0.1716 0.7163; 0.8305 0.4170 0.7174; 0.6638 0.4999 0.9595; 0.8317 0.7503 0.9674; 0.8308 0.9152 0.2245; 0.6601 0.4988 0.4797; 0.8325 0.7499 0.4722; 0.6641 0.6623 0.7152; 0.8314 0.9180 0.7144", "Be": "0.3340 0.9999 0.4697; 0.4987 0.4152 0.7199", "Si": "0.3361 0.4986 0.4763; 0.6660 0.6653 0.2251", "N": "0.9991 0.9978 0.2256; 0.1681 0.2499 0.2251; 0.0004 0.1685 0.4660; 0.1801 0.4211 0.4741; 0.0005 0.9986 0.7128; 0.1671 0.2490 0.7130; 0.0006 0.1662 0.9724; 0.1681 0.4177 0.9628; 0.0005 0.4987 0.2231; 0.1688 0.7503 0.2243; 0.0011 0.6687 0.4652; 0.1823 0.9221 0.4702; 0.0014 0.4999 0.7146; 0.1693 0.7489 0.7132; 0.9995 0.6671 0.9731; 0.1644 0.9152 0.9676; 0.3347 0.9991 0.1971; 0.5001 0.2514 0.2247; 0.3351 0.1522 0.4711; 0.4888 0.4220 0.4510; 0.3351 0.0020 0.7411; 0.4991 0.2654 0.7141; 0.3344 0.1701 0.9681; 0.4993 0.4188 0.9855; 0.3298 0.5013 0.2394; 0.5097 0.7432 0.2238; 0.3345 0.6542 0.4721; 0.4847 0.9205 0.4666; 0.3474 0.4929 0.6976; 0.5015 0.7495 0.7137; 0.3339 0.6648 0.9646; 0.5028 0.9138 0.9716; 0.6657 0.0004 0.2255; 0.8312 0.2528 0.2168; 0.6649 0.1694 0.4727; 0.8317 0.4186 0.4721; 0.6644 0.0020 0.7129; 0.8339 0.2501 0.7215; 0.6645 0.1670 0.9656; 0.8318 0.4182 0.9661; 0.6672 0.5118 0.2233; 0.8212 0.7440 0.2200; 0.6648 0.6670 0.4492; 0.8323 0.9166 0.4695; 0.6532 0.4950 0.7161; 0.8298 0.7472 0.7192; 0.6660 0.6654 0.9908; 0.8326 0.9169 0.9692"}}, "run_times": ["one route's r²SCAN+rVV10 relaxations and elastic bands in our DFT code, with starts and steps from PET-MAD (96 atoms): 880 s on 8 vCPUs (AMD EPYC 9755).", "a search for paths with PET-MAD, and its r²SCAN+rVV10 saddles in our DFT code, 2 runs (96 atoms): 2,243 to 4,394 s each on 16 vCPUs (Intel Xeon 6975P-C).", "r²SCAN+rVV10 single points in our DFT code, with a search for lower electronic states and Bader charges (96 atoms): 866 s on 8 vCPUs (AMD EPYC 9755).", "the phases, bands and saddle relaxed again in r²SCAN, in our DFT code, with steps from PET-MAD (96 atoms): 1,024 s on 8 vCPUs (AMD EPYC 9755).", "r²SCAN single points in our DFT code, with a search for lower electronic states (96 atoms): 158 s on 8 vCPUs (AMD EPYC 9755).", "the phases, bands and saddle relaxed again in PBEsol, in our DFT code, with steps from PET-MAD (96 atoms): 547 s on 8 vCPUs (AMD EPYC 9755).", "PBEsol single points in our DFT code, with a search for lower electronic states (96 atoms): 269 s on 8 vCPUs (AMD EPYC 9755).", "the phases, bands and saddle relaxed again in LDA, in our DFT code, with steps from PET-MAD (96 atoms): 573 s on 8 vCPUs (AMD EPYC 9755).", "LDA single points in our DFT code, with a search for lower electronic states (96 atoms): 130 s on 8 vCPUs (AMD EPYC 9755).", "HSE06 single points in our DFT code, with a search for lower electronic states (96 atoms): 55 s on one H100.", "r²SCAN+rVV10 single points in our DFT code, with a search for lower electronic states and Berry phases (96 atoms): 286 s on 8 vCPUs (AMD EPYC 9755).", "r²SCAN single points in our DFT code, with a search for lower electronic states and Berry phases (96 atoms): 212 s on 8 vCPUs (AMD EPYC 9755).", "PBEsol single points in our DFT code, with a search for lower electronic states and Berry phases (96 atoms): 176 s on 8 vCPUs (AMD EPYC 9755).", "LDA single points in our DFT code, with a search for lower electronic states and Berry phases (96 atoms): 139 s on 8 vCPUs (AMD EPYC 9755)."]}